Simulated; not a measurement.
{"material": "amorphous SiO₂/largely crystalline HfO₂ with an oxide layer of 75% Li and 25% Na", "family": "dipole layers between amorphous silica and largely crystalline hafnia", "design": {"dopant": "Li", "codopant": "Na", "share": 25}, "added_cations_1e14_per_cm2": {"Li": 5.44, "Na": 1.81}, "method": "Learned potentials made this structure. NEP89 quenched the two films, and PET-MAD relaxed them, and then, with every mass set to 25 u, melted the middle of the stack at 5000 K, held it at 3200 K for 4.5 ps, cooled it to 1400 K in 9 ps and then to 100 K, and relaxed it. r²SCAN at 500 eV (PAW, Γ point, dipole correction) then relaxed it for up to 12 steps, towards 0.12 eV/Å. Atoms tagged 0 stayed where the potentials put them, and those tagged 2 moved as one body. The undoped stacks' and crystalline oxides' values were calculated beforehand in the DFT code, with the same PAW files. A threshold shift is the vacuum step of a blank, which is the same stack with a layer of HfO₂, less this stack's.", "check_against_measurements": "This method missed its check: for six elements, differences between mean shifts were 0.32 V off, where 0.25 was allowed and predicting no change gives 0.44. That supports a large change's direction, and not its size. The other quantities are unchecked. No measured shift was compared for Li. No measured shift was compared for Na.", "limits": "There is no silicon channel, gate metal or fixed charge, and the layer was put at the interface by hand. The potentials have no explicit long-range electrostatics. PET-MAD's energies favour large dipoles more than r²SCAN's do, so it probably exaggerates differences between layers. The slab's free faces can set its gap. The melt's height is fixed by an assumed volume for each oxide, which the added thickness mostly repeats.", "note": "This is one small glass. Its step scatters from glass to glass by 0.6 to 1.2 V, depending on the layer, so only the mean of many is a prediction. A state's shares are as the DFT code divides it among the atoms, and another division would give other shares.", "zero_of_the_shifts": "The blank only adds HfO₂ to HfO₂, which should shift nothing, yet its vacuum step lies 0.26 ± 0.05 V from that of the stack with no layer, for an unknown cause. So the zero of these shifts is unsure by about that much, and those from the blank were mostly more negative than the measured ones.", "threshold_shift_of_all_cells_V": {"mean": -1.028, "standard_error": 0.078, "cells": 127, "mean_from_the_stack_with_no_layer": -0.762}, "r2SCAN": {"vacuum_step_hafnia_less_silica_eV": -0.401, "slab_gap_eV": 3.645, "highest_filled_state_shares": {"Si": 0.04, "O": 0.94, "Hf": 0.0, "Li": 0.01, "Na": 0.01}, "lowest_empty_state_shares": {"Si": 0.01, "O": 0.39, "Hf": 0.59, "Li": 0.01, "Na": 0.0}, "threshold_shift_V": -1.516, "largest_force_left_eV_per_angstrom": 0.115, "dopants": {"Li": {"effective_coordination_number": 3.53, "oxygen_bond_angstrom": 1.97, "share_of_its_oxygens_on_Si": 0.33, "share_of_its_oxygens_on_Hf": 0.83}, "Na": {"effective_coordination_number": 3.78, "oxygen_bond_angstrom": 2.355, "share_of_its_oxygens_on_Si": 0.3, "share_of_its_oxygens_on_Hf": 0.7}}, "Si_O_Si_bridges": 43, "oxygens_on_one_Si": 11, "O_O_bonds": 0}, "structure_from_the_learned_potentials": {"cell_angstrom": [10.5, 10.5, 28.0], "elements": "Si Si O O Si O Si O O O O O Si O O O Si O O O O Si O O Si O O O O O Si O O O O O O Si O O Si O O O Si O O O O O O Si O Si O O O Si O Si Si O Si Si Si Si Si O Si O Si O O O O Hf O Hf O O Hf O O Hf Hf Hf O Hf Hf O Hf O O O O O O O O Hf Hf O O O Hf Hf O Hf O O O O O Hf O O Hf Hf O O O Hf O O O O O Hf O O O Hf Hf O O O O Hf Hf Hf O O O O O O O Li O Li Li Na Li Li Li Na", "tags": "111011001010100101001111001110011000111011100111001000000111101000000110222122221111121121111222212122212212221121122211112111211122212211212121111111111111", "positions_angstrom": [[9.646, 8.093, 11.714], [8.226, 8.595, 15.726], [9.76, 7.556, 10.191], [8.092, 8.083, 7.967], [0.093, 2.462, 9.225], [1.834, 5.209, 11.799], [3.524, 4.917, 7.993], [3.116, 3.634, 7.048], [1.871, 10.172, 10.507], [4.098, 6.416, 5.501], [3.611, 3.249, 11.506], [0.769, 2.7, 6.072], [0.506, 0.289, 11.072], [2.774, 8.664, 6.471], [2.64, 6.227, 7.634], [7.44, 1.319, 10.05], [5.498, 5.743, 6.133], [10.478, 3.469, 10.524], [1.29, 6.825, 5.545], [4.812, 10.078, 6.065], [3.924, 8.526, 10.724], [3.191, 4.806, 11.126], [10.376, 7.022, 12.676], [4.174, 0.628, 10.961], [6.309, 0.128, 6.259], [5.06, 5.32, 7.64], [6.283, 1.935, 14.578], [5.752, 7.665, 12.512], [3.304, 4.66, 9.526], [6.863, 2.955, 7.702], [2.055, 2.389, 7.028], [5.174, 2.369, 9.359], [3.281, 7.934, 13.283], [10.346, 6.828, 7.886], [1.585, 2.335, 8.586], [8.13, 5.674, 8.98], [0.604, 1.527, 12.157], [7.313, 1.551, 11.674], [5.933, 2.397, 11.846], [6.619, 6.899, 6.077], [10.12, 2.841, 12.021], [10.231, 0.981, 9.803], [8.113, 8.273, 12.116], [3.594, 10.123, 8.5], [2.75, 7.057, 6.24], [7.831, 5.933, 13.279], [4.253, 5.988, 11.496], [7.23, 0.309, 12.701], [6.418, 1.572, 5.5], [9.166, 7.465, 5.645], [8.571, 2.438, 12.072], [3.431, 10.082, 6.894], [10.021, 4.987, 6.135], [7.791, 7.989, 6.36], [2.642, 0.963, 6.53], [6.151, 4.342, 5.526], [6.517, 0.387, 7.844], [4.255, 7.553, 12.008], [10.245, 9.597, 11.8], [3.413, 9.952, 10.121], [4.646, 2.168, 10.888], [9.66, 3.036, 8.055], [7.208, 7.404, 13.129], [9.029, 7.041, 8.806], [10.364, 6.546, 6.275], [6.956, 3.012, 6.069], [6.589, 1.735, 8.73], [8.534, 3.008, 5.673], [9.867, 3.431, 6.48], [10.285, 3.891, 13.202], [6.695, 0.4, 14.263], [7.341, 9.453, 5.807], [5.942, 7.398, 22.494], [8.334, 9.147, 20.487], [3.134, 0.397, 22.441], [4.25, 1.957, 14.779], [5.613, 2.148, 20.683], [9.751, 0.394, 20.972], [5.942, 0.398, 22.494], [3.085, 9.148, 20.484], [8.928, 5.402, 17.736], [5.23, 10.181, 14.38], [4.364, 9.175, 16.862], [1.985, 4.463, 16.14], [0.216, 2.29, 18.033], [7.086, 9.147, 22.071], [9.023, 4.637, 15.855], [3.441, 2.15, 18.38], [4.5, 7.398, 20.967], [0.771, 2.695, 16.103], [8.513, 0.184, 17.523], [9.672, 3.879, 18.816], [1.167, 5.595, 14.674], [5.613, 5.647, 20.682], [3.084, 2.149, 20.485], [0.692, 0.394, 22.497], [3.084, 5.651, 20.485], [0.638, 5.69, 17.229], [8.382, 3.898, 22.446], [5.039, 5.577, 18.144], [1.838, 5.645, 22.072], [5.942, 3.899, 22.496], [0.363, 9.146, 20.684], [6.821, 0.427, 18.477], [7.087, 5.647, 22.072], [1.837, 2.145, 22.072], [4.276, 0.209, 18.892], [7.087, 2.146, 22.072], [0.692, 3.896, 22.5], [3.133, 3.897, 22.44], [4.685, 3.757, 18.892], [4.815, 7.475, 18.857], [8.334, 2.148, 20.488], [0.356, 7.682, 17.081], [9.486, 7.198, 18.525], [3.134, 7.398, 22.443], [9.75, 7.395, 20.972], [4.501, 3.898, 20.968], [6.914, 5.291, 17.712], [1.976, 3.478, 18.172], [9.234, 7.206, 15.618], [9.609, 5.623, 14.245], [0.362, 5.645, 20.685], [3.087, 3.529, 14.599], [7.315, 8.635, 17.141], [3.657, 5.442, 16.792], [0.362, 2.146, 20.687], [3.536, 9.208, 14.935], [8.928, 1.99, 16.997], [1.922, 8.875, 16.205], [0.694, 7.395, 22.497], [1.839, 9.144, 22.071], [9.75, 3.895, 20.973], [9.942, 0.503, 18.84], [8.383, 7.398, 22.447], [8.383, 0.396, 22.445], [4.357, 2.058, 16.668], [2.713, 9.43, 18.163], [4.502, 0.399, 20.969], [5.815, 9.248, 18.307], [5.612, 9.148, 20.681], [2.816, 0.499, 14.625], [8.334, 5.649, 20.487], [1.892, 0.772, 17.882], [7.145, 8.101, 14.586], [1.65, 7.856, 18.595], [7.827, 10.331, 15.308], [1.711, 4.163, 13.394], [9.643, 9.332, 16.467], [0.188, 5.595, 10.971], [1.623, 5.84, 19.029], [6.974, 2.732, 18.64], [1.368, 0.909, 15.696], [1.689, 6.673, 13.165], [9.439, 2.887, 15.473], [6.291, 4.974, 9.598]]}, "structure_after_r2SCAN": {"cell_angstrom": [10.5, 10.5, 28.0], "elements": "Si Si O O Si O Si O O O O O Si O O O Si O O O O Si O O Si O O O O O Si O O O O O O Si O O Si O O O Si O O O O O O Si O Si O O O Si O Si Si O Si Si Si Si Si O Si O Si O O O O Hf O Hf O O Hf O O Hf Hf Hf O Hf Hf O Hf O O O O O O O O Hf Hf O O O Hf Hf O Hf O O O O O Hf O O Hf Hf O O O Hf O O O O O Hf O O O Hf Hf O O O O Hf Hf Hf O O O O O O O Li O Li Li Na Li Li Li Na", "tags": "111011001010100101001111001110011000111011100111001000000111101000000110222122221111121121111222212122212212221121122211112111211122212211212121111111111111", "positions_angstrom": [[9.563, 8.08, 11.625], [8.362, 8.607, 15.648], [9.881, 7.498, 10.145], [8.092, 8.083, 7.967], [0.092, 2.446, 9.213], [1.781, 5.28, 11.693], [3.524, 4.917, 7.993], [3.116, 3.634, 7.048], [1.809, 10.041, 10.514], [4.098, 6.416, 5.501], [3.624, 3.292, 11.504], [0.769, 2.7, 6.072], [0.447, 0.241, 11.021], [2.774, 8.664, 6.471], [2.64, 6.227, 7.634], [7.468, 1.35, 10.026], [5.498, 5.743, 6.133], [10.486, 3.444, 10.516], [1.29, 6.825, 5.545], [4.812, 10.078, 6.065], [4.017, 8.568, 10.714], [3.165, 4.834, 11.102], [10.278, 7.149, 12.72], [4.032, 0.678, 10.961], [6.309, 0.128, 6.259], [5.06, 5.32, 7.64], [6.236, 1.848, 14.443], [5.703, 7.532, 12.66], [3.289, 4.627, 9.51], [6.863, 2.955, 7.702], [2.055, 2.389, 7.028], [5.149, 2.316, 9.334], [3.227, 7.997, 13.206], [10.346, 6.828, 7.886], [1.585, 2.335, 8.586], [8.13, 5.674, 8.98], [0.562, 1.475, 12.108], [7.327, 1.564, 11.647], [5.908, 2.353, 11.817], [6.619, 6.899, 6.077], [10.119, 2.824, 12.017], [10.231, 0.95, 9.732], [7.962, 8.034, 11.728], [3.594, 10.123, 8.5], [2.75, 7.057, 6.24], [7.836, 5.844, 13.244], [4.231, 6.029, 11.415], [7.316, 0.284, 12.616], [6.418, 1.572, 5.5], [9.166, 7.465, 5.645], [8.55, 2.5, 12.054], [3.431, 10.082, 6.894], [10.021, 4.987, 6.135], [7.791, 7.989, 6.36], [2.642, 0.963, 6.53], [6.151, 4.342, 5.526], [6.517, 0.387, 7.844], [4.256, 7.571, 12.01], [10.051, 9.62, 11.708], [3.376, 9.948, 10.122], [4.614, 2.175, 10.859], [9.66, 3.036, 8.055], [7.251, 7.315, 12.996], [9.029, 7.041, 8.806], [10.364, 6.546, 6.275], [6.956, 3.012, 6.069], [6.589, 1.735, 8.73], [8.534, 3.008, 5.673], [9.867, 3.431, 6.48], [10.324, 3.846, 13.22], [6.73, 0.331, 14.17], [7.341, 9.453, 5.807], [6.104, 7.577, 22.315], [8.497, 9.326, 20.308], [3.297, 0.576, 22.262], [4.263, 2.254, 14.531], [5.775, 2.327, 20.504], [9.914, 0.573, 20.793], [6.104, 0.577, 22.315], [3.247, 9.328, 20.305], [9.059, 5.608, 17.581], [5.406, 9.898, 14.197], [4.485, 9.364, 16.713], [2.156, 4.617, 16.014], [0.369, 2.451, 17.868], [7.248, 9.326, 21.892], [9.175, 4.589, 15.807], [3.577, 2.351, 18.214], [4.662, 7.577, 20.788], [1.059, 2.823, 15.948], [8.715, 0.282, 17.309], [9.783, 4.025, 18.623], [1.182, 5.718, 14.564], [5.775, 5.826, 20.503], [3.246, 2.328, 20.306], [0.855, 0.573, 22.318], [3.246, 5.83, 20.306], [0.819, 5.83, 17.1], [8.545, 4.077, 22.267], [5.194, 5.761, 17.988], [2.0, 5.824, 21.893], [6.104, 4.078, 22.317], [0.525, 9.325, 20.505], [7.0, 0.602, 18.187], [7.249, 5.826, 21.893], [2.0, 2.324, 21.893], [4.453, 0.417, 18.705], [7.249, 2.325, 21.893], [0.854, 4.074, 22.321], [3.295, 4.076, 22.261], [4.847, 3.933, 18.712], [4.962, 7.66, 18.688], [8.496, 2.328, 20.309], [0.55, 7.803, 16.99], [9.712, 7.389, 18.461], [3.296, 7.577, 22.264], [9.912, 7.574, 20.793], [4.663, 4.077, 20.789], [7.06, 5.466, 17.562], [2.103, 3.681, 18.076], [9.231, 7.102, 15.772], [9.636, 5.639, 14.234], [0.524, 5.824, 20.506], [3.197, 3.871, 14.322], [7.415, 8.653, 17.015], [3.808, 5.648, 16.64], [0.524, 2.325, 20.508], [3.631, 9.332, 14.808], [9.218, 2.022, 16.706], [2.022, 9.114, 16.112], [0.856, 7.574, 22.318], [2.001, 9.323, 21.892], [9.912, 4.074, 20.794], [10.099, 0.654, 18.666], [8.545, 7.577, 22.268], [8.546, 0.575, 22.266], [4.293, 2.448, 16.411], [2.871, 9.603, 18.049], [4.664, 0.578, 20.79], [5.964, 9.43, 18.136], [5.774, 9.327, 20.502], [3.03, 0.676, 14.455], [8.496, 5.828, 20.308], [2.049, 0.952, 17.767], [7.565, 8.197, 14.3], [1.871, 7.974, 18.455], [7.862, 10.385, 15.257], [1.679, 4.321, 13.32], [9.788, 9.358, 16.216], [0.178, 5.57, 10.734], [1.792, 5.929, 18.88], [7.186, 2.9, 18.457], [1.612, 0.968, 15.681], [1.622, 6.81, 13.077], [9.777, 2.936, 15.217], [6.215, 5.408, 9.782]]}, "run_times": ["melt and quench of 2 cells with the learned potential PET-MAD, 64 runs (156 atoms): 2,222 to 4,991 s each on 4 vCPUs (AMD EPYC, Intel Xeon).", "r²SCAN relaxation, 127 runs (156 atoms): 95 to 758 s each on 16 vCPUs (AMD EPYC, Intel Xeon).", "HSE06 single point, 4 runs (156 atoms): 324 to 595 s each on 16 vCPUs (AMD EPYC, Intel Xeon)."]}